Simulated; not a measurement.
{"formula": "La2SeSF2", "space_group": "P4mm", "property": "electric field gradients and quadrupole couplings", "method": {"name": "r²SCAN", "program": "dft", "known_error": "In our tests on 74 crystals, 83 quadrupole couplings of various elements lay typically 10% from the measured ones, and within 25% four times in five, though small ones can be far off."}, "notes": ["The gradients are for atoms at rest. Vzz is the tensor's principal value of largest size. A coupling is the size of eQVzz/h, for the isotope's tabulated quadrupole moment Q (Stone, IAEA, INDC(NDS)-0833, 2021). A site's number counts its element's sites in the structure's order.", "The remaining notes are on the crystal's structure and ground state.", "The gap in r²SCAN is typically 20 to 30% too narrow, by our tests."], "structure": {"cell": {"a": 4.106, "c": 7.08}, "sites": [["La", "1a", 0, 0, 0], ["La", "1b", 0.5, 0.5, 0.4475], ["Se", "1a", 0, 0, 0.5746], ["S", "1b", 0.5, 0.5, 0.8783], ["F", "2c", 0.5, 0, 0.2232]], "relaxed_in": "r²SCAN", "starting_structure": "a calculated one from the Open Quantum Materials Database"}, "values": {"sites": {"La1": {"Vzz_1e21_V_per_m2": 2.08, "asymmetry": 0.0, "Vzz_axis": "along c", "isotope": "139La", "quadrupole_coupling_size_MHz": 10.3, "highest_NQR_line_MHz": 2.22}, "La2": {"Vzz_1e21_V_per_m2": 3.65, "asymmetry": 0.0, "Vzz_axis": "along c", "isotope": "139La", "quadrupole_coupling_size_MHz": 18.2, "highest_NQR_line_MHz": 3.9}, "Se": {"Vzz_1e21_V_per_m2": -4.84, "asymmetry": 0.0}, "S": {"Vzz_1e21_V_per_m2": -2.06, "asymmetry": 0.0, "isotope": "33S", "quadrupole_coupling_size_MHz": 3.46, "highest_NQR_line_MHz": 1.73}, "F": {"Vzz_1e21_V_per_m2": 0.65, "asymmetry": 0.18}}}, "ground_state": {"method": "r²SCAN", "program": "dft", "energy_above_hull_meV_per_atom": 14, "magnetic_order": "none"}, "run_times": {"this_property": ["r²SCAN single point with electric field gradients (6 atoms, 384 k-points): 11 s on 4 vCPUs (AMD EPYC)."]}}